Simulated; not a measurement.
{"formula": "BaWN3", "space_group": "C2", "property": "refractive index and optical absorption", "method": {"name": "r²SCAN by independent particles, moved to HSE06's gap, without excitons, local fields, phonons or spin–orbit coupling", "program": "dft", "known_error": "In our tests on 54 crystals with direct gaps over 1.2 eV, it missed the refractive index measured below the gap by 3% on average, while Abbe numbers were about a quarter too high, and absorption near the edge was often only half the measured."}, "notes": ["If p, d or f levels of W form a band edge, spin–orbit coupling mixes them, which can brighten a weak or forbidden transition, though not one that parity forbids, and can shrink the spread between polarisations.", "The onsets share the error of HSE06's gap. In our tests on 150 semiconductors to which it gave 1 to 4 eV, HSE06 missed the measured gap by 0.3 eV on average, and was up to about 1 eV too narrow in ionic ones."], "caution": "The crystal's structure or ground state is in some doubt; see the notes after the results.", "structure": {"cell": {"a": 7.617, "b": 11.19, "c": 5.5, "beta": 128.35}, "sites": [["Ba", "4c", 0.2386, 0, 0.4746], ["W", "4c", 0.1869, 0.2651, 0.9206], ["N", "2a", 0, 0.1857, 0], ["N", "2b", 0, 0.3172, 0.5], ["N", "4c", 0.0985, 0.6628, 0.0277], ["N", "4c", 0.1825, 0.8993, 0.8726]], "relaxed_in": "r²SCAN", "starting_structure": "a calculated one from the Alexandria database"}, "values": {"refractive_index_at_long_wavelengths": 2.6, "electronic_permittivity": 6.74, "refractive_index_at_589_nm": 3.1, "refractive_index_at_589_nm_by_polarisation": {"along b": 2.5, "at 24° from c": 2.69, "at 15° from a": 3.91}, "birefringence_at_long_wavelengths": 0.626, "birefringence_at_589_nm": 1.415, "abbe_number": null, "onset_of_direct_absorption_at_1_per_μm_eV": 2.25, "onset_above_band_gap_eV": 0.65, "onset_of_direct_absorption_at_10_per_μm_eV": 2.41, "direct_absorption_at_589_nm_per_μm": 0, "efficiency_of_an_ideal_solar_cell_0.5_μm_thick_by_direct_absorption_percent": 11.4}, "ground_state": {"method": "r²SCAN", "program": "dft", "energy_above_hull_meV_per_atom": 77, "magnetic_order": "none"}, "notes_on_the_results": {"notes": ["Every transition is moved up by 0.66 eV, which makes the least direct gap 2.25 eV, as in HSE06. The band gap in HSE06 is 1.61 eV, and without phonons nothing is absorbed between the two.", "The transition across r²SCAN's least direct gap, at Γ, is weak: its Kane energy 2|p|²/m is 0.78 eV, as a mean over polarisations. The first transition at that point whose mean Kane energy is 1 eV or more lies 1.51 eV higher.", "Some polarisation reaches 1 per μm at 2.25 eV, and at 2.52 eV all of them do, a spread of 0.27 eV. The first polarisation lies at 7° from a and the last along b, 90° apart.", "Up to 9 eV, the mean ε₂, smoothed by 0.1 eV, has peaks of 7.5 at 2.6 eV, 5.6 at 3.3 eV and 6.3 at 6.2 eV.", "The mean index rises by 0.4493 from 656 to 486 nm, for an Abbe number of 4.7, which doesn't count, since the crystal absorbs at or near those wavelengths.", "Sunlight (AM1.5G) offers 25.2 mA/cm² above the band gap of 1.61 eV, of which a film 500 nm thick on a mirror, with no reflection at its front, absorbs 9.6 by direct transitions. With only the radiative loss of a perfect absorber with that gap, a film's efficiency would be 11.4%. With so indirect a gap a real film also absorbs with a phonon's help, as silicon does, and could be far more efficient.", "The remaining notes are on the crystal's structure and ground state.", "Another structure of this formula, one from the Materials Project in space group P2_1/c, lies 40 meV per atom below the crystal.", "At its size, the gap in r²SCAN is typically 20 to 40% too narrow, by our tests, and can be under half the real one."]}, "run_times": {"this_property": ["HSE06 single point with band energies (10 atoms, 90 k-points, bands at 7 k-points): 30 s on 16 vCPUs (Intel Xeon).", "r²SCAN single point with independent-particle optics (10 atoms, 90 k-points, 96 bands, k·p interpolation between the k-points): 70 s on 4 vCPUs (Intel Xeon).", "r²SCAN single point with independent-particle optics (10 atoms, 90 k-points, 1 k-point for the optics, 37 empty bands): 30 s on 4 vCPUs (Intel Xeon).", "Together these used 15 vCPU-minutes."]}}